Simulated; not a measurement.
{"material": "amorphous P₀.₇Hf₀.₃O₂.₃₅ on GaN", "family": "amorphous insulators on GaN and silicon carbide", "design": {"channel": "GaN", "host": "P", "guest": "Hf", "share": 0.3, "nitrogen": 0}, "what": "one cell of amorphous P₀.₇Hf₀.₃O₂.₃₅", "formula": "Hf10O75P22", "method": "Quenched from the melt with the learned potential PET-MAD, which also gave the vibrations, and relaxed with its cell in r²SCAN (our DFT code). The gap with vibrations is from one snapshot, so its difference from the gap at rest is noisy. A gap is at Γ. It passes over one filled level for every 20 anions, and up to as many empty ones that are spread over fewer than ten atoms. The optical permittivity is from r²SCAN in VASP.", "check_against_measurements": {"summary": "Barriers for holes were compared with 18 photoemission values from three groups, mostly of simple oxides on GaN. A change of insulator within one group's values was 0.63 eV off, against 1.03 eV for predicting no change, but among the metal oxides alone it was hardly better than predicting no change. Barriers for electrons failed the same check (1.6 eV off, no better than no change), and oxynitrides, the interface's own dipole and the other properties are unchecked.", "properties": {"barrier for holes": {"bar": "missed, with an error in a change of 0.63 eV, where 0.5 was allowed and predicting no change gives 1.03", "least_change_taken_as_resolved": "0.65 eV"}}, "failed": {"barrier for electrons": "an error in a change of 1.63 eV, against a bar of 0.50 and 1.60 for predicting no change"}}, "known_limit": "Against 12 measured cases on GaN and SiC, ten of this method's conduction edges were within about 0.8 eV, as often high as low. MgO's was about 3 eV too low, and that of an oxide of Al and Ti 1.5 eV too high. So a change in the barrier for electrons between insulators was no better than predicting none.", "caveats": ["By our own rule, a cell is partly crystallised if its cations' strongest Bragg peak is over half a perfect crystal's. Glassy ones have 0.15 to 0.4 of it, and some lie between.", "The hybrid's gaps of these glasses can miss those of real films by about 2 eV either way. Silica's is 9.9 eV against a measured 8.9 (Afanas'ev and Stesmans, 2000), and MgO's barriers on GaN are 2.3 eV for holes and 0.1 for electrons, against a measured 1.2 and 2.8 (Supardan and colleagues, 2019)."], "quench_ps": 14.7, "partly_crystallised": false, "density_g_cm3": 3.677, "optical_permittivity_zz": 2.424, "gap_ev": {"r2scan": 5.15, "hse06": 6.396, "dielectric_dependent_pbe0": 8.84, "dielectric_dependent_pbe0_with_vibrations": 8.562}, "cations": {"Hf": {"anions_around": 6.3, "median_bond_angstrom": 2.084}, "P": {"anions_around": 4.0, "median_bond_angstrom": 1.527}}, "largest_force_left_ev_angstrom": 0.04, "structure_from_learned_potential": {"lattice_angstrom": [[11.941, 0.0, 0.0], [0.0, 11.941, 0.0], [0.0, 0.0, 11.941]], "sites_fractional": [["O", 0.2545, 0.3943, 0.188], ["O", 0.664, 0.215, 0.445], ["O", 0.6918, 0.5401, 0.2038], ["O", 0.4675, 0.1184, 0.511], ["O", 0.4631, 0.4575, 0.7881], ["O", 0.7917, 0.6822, 0.6967], ["P", 0.3564, 0.6125, 0.6123], ["P", 0.7584, 0.7095, 0.5743], ["P", 0.9663, 0.9783, 0.4131], ["P", 0.0249, 0.2528, 0.0869], ["Hf", 0.0211, 0.2206, 0.5274], ["Hf", 0.1773, 0.0654, 0.3001], ["P", 0.577, 0.5747, 0.2339], ["O", 0.963, 0.6766, 0.2598], ["O", 0.8805, 0.4932, 0.3204], ["O", 0.9111, 0.3418, 0.6115], ["P", 0.4523, 0.4036, 0.6724], ["O", 0.1911, 0.9009, 0.2987], ["O", 0.7978, 0.8387, 0.5601], ["P", 0.9572, 0.5518, 0.2353], ["O", 0.9952, 0.8541, 0.415], ["O", 0.45, 0.8021, 0.2824], ["O", 0.2173, 0.5783, 0.0133], ["Hf", 0.1488, 0.3546, 0.3134], ["O", 0.2245, 0.6771, 0.3869], ["O", 0.874, 0.5486, 0.8428], ["O", 0.9871, 0.7166, 0.7796], ["O", 0.9458, 0.5481, 0.6499], ["O", 0.2541, 0.7898, 0.9886], ["O", 0.445, 0.911, 0.496], ["O", 0.831, 0.9844, 0.4138], ["P", 0.8666, 0.2623, 0.7035], ["O", 0.3811, 0.9912, 0.8479], ["P", 0.3859, 0.0738, 0.7522], ["O", 0.5003, 0.1224, 0.7324], ["O", 0.7655, 0.3931, 0.4646], ["O", 0.1392, 0.7214, 0.1474], ["O", 0.5559, 0.6195, 0.35], ["P", 0.3851, 0.0219, 0.5132], ["O", 0.6333, 0.7146, 0.5554], ["O", 0.0419, 0.1453, 0.0123], ["O", 0.9471, 0.1661, 0.693], ["O", 0.3057, 0.1638, 0.2426], ["P", 0.7955, 0.4398, 0.8466], ["O", 0.6865, 0.0158, 0.5667], ["O", 0.9057, 0.5236, 0.1213], ["O", 0.5435, 0.3337, 0.6268], ["O", 0.0726, 0.4945, 0.2443], ["Hf", 0.3108, 0.9524, 0.0004], ["O", 0.4052, 0.7008, 0.5405], ["O", 0.0303, 0.3733, 0.444], ["Hf", 0.5223, 0.7716, 0.4365], ["O", 0.4224, 0.4127, 0.0241], ["O", 0.778, 0.4238, 0.9697], ["P", 0.4718, 0.5998, 0.8165], ["O", 0.8172, 0.6372, 0.4911], ["O", 0.745, 0.2241, 0.6851], ["O", 0.3405, 0.0153, 0.6432], ["O", 0.6553, 0.8783, 0.4081], ["O", 0.2913, 0.2343, 0.0378], ["O", 0.3422, 0.3333, 0.6659], ["P", 0.2417, 0.2829, 0.7407], ["O", 0.9021, 0.277, 0.1024], ["O", 0.0092, 0.0432, 0.5134], ["O", 0.9934, 0.942, 0.0536], ["O", 0.5647, 0.6451, 0.7525], ["O", 0.7038, 0.4448, 0.7661], ["P", 0.9129, 0.6281, 0.7425], ["P", 0.738, 0.9319, 0.488], ["P", 0.0849, 0.0176, 0.0268], ["P", 0.2311, 0.692, 0.0668], ["O", 0.3539, 0.6291, 0.739], ["O", 0.8754, 0.3306, 0.8161], ["Hf", 0.2435, 0.4059, 0.028], ["O", 0.3402, 0.681, 0.1486], ["O", 0.8725, 0.2123, 0.4321], ["Hf", 0.611, 0.1723, 0.5952], ["O", 0.0821, 0.2303, 0.2006], ["Hf", 0.9096, 0.4825, 0.4953], ["O", 0.0831, 0.3484, 0.0259], ["O", 0.0042, 0.0339, 0.3054], ["O", 0.4923, 0.4727, 0.2134], ["Hf", 0.1022, 0.7672, 0.3086], ["O", 0.2319, 0.5926, 0.5817], ["O", 0.5443, 0.6734, 0.148], ["P", 0.1822, 0.5769, 0.4551], ["O", 0.0576, 0.5904, 0.4643], ["O", 0.4076, 0.072, 0.0834], ["O", 0.7539, 0.2992, 0.276], ["O", 0.4434, 0.8514, 0.0779], ["O", 0.4262, 0.5019, 0.5867], ["O", 0.144, 0.2038, 0.4053], ["O", 0.2843, 0.0372, 0.4422], ["P", 0.7676, 0.2813, 0.4016], ["O", 0.1517, 0.2606, 0.6575], ["O", 0.4619, 0.2631, 0.1656], ["O", 0.2971, 0.1672, 0.782], ["P", 0.4438, 0.7598, 0.1628], ["P", 0.3607, 0.1817, 0.1295], ["Hf", 0.7865, 0.4019, 0.1383], ["O", 0.1847, 0.0222, 0.1174], ["O", 0.6215, 0.3625, 0.0888], ["O", 0.2341, 0.4674, 0.4185], ["O", 0.4403, 0.6173, 0.9325], ["O", 0.1632, 0.9975, 0.9248], ["O", 0.2267, 0.3545, 0.8412], ["P", 0.5013, 0.3787, 0.1149]]}, "structure_after_r2scan": {"lattice_angstrom": [[12.152, 0.292, -0.476], [0.292, 11.852, -0.169], [-0.476, -0.169, 11.523]], "sites_fractional": [["O", 0.2358, 0.3982, 0.1932], ["O", 0.6657, 0.225, 0.4362], ["O", 0.6816, 0.5228, 0.2026], ["O", 0.4706, 0.1275, 0.4979], ["O", 0.4735, 0.4651, 0.7968], ["O", 0.8123, 0.7043, 0.7331], ["P", 0.3731, 0.6244, 0.6067], ["P", 0.7646, 0.7198, 0.6061], ["P", 0.9709, 0.9703, 0.4098], ["P", 0.0131, 0.2557, 0.065], ["Hf", 0.0257, 0.2143, 0.5311], ["Hf", 0.1676, 0.0592, 0.2859], ["P", 0.574, 0.5654, 0.2409], ["O", 0.957, 0.6763, 0.2343], ["O", 0.8762, 0.5284, 0.3442], ["O", 0.923, 0.3406, 0.623], ["P", 0.4538, 0.4086, 0.6769], ["O", 0.1825, 0.8938, 0.2868], ["O", 0.8122, 0.8399, 0.5732], ["P", 0.9386, 0.5507, 0.24], ["O", 0.0025, 0.8447, 0.4084], ["O", 0.4484, 0.8025, 0.2869], ["O", 0.215, 0.5803, 0.9933], ["Hf", 0.1388, 0.3469, 0.3165], ["O", 0.202, 0.6596, 0.3808], ["O", 0.8675, 0.544, 0.8704], ["O", 0.0016, 0.6962, 0.849], ["O", 0.9541, 0.5517, 0.6826], ["O", 0.2457, 0.7938, 0.9704], ["O", 0.4652, 0.9186, 0.5045], ["O", 0.8373, 0.974, 0.4125], ["P", 0.8772, 0.2599, 0.7087], ["O", 0.395, 0.9947, 0.8435], ["P", 0.4095, 0.0788, 0.7501], ["O", 0.525, 0.1077, 0.7311], ["O", 0.774, 0.3955, 0.4631], ["O", 0.1262, 0.7254, 0.1188], ["O", 0.5689, 0.6156, 0.3619], ["P", 0.3959, 0.0293, 0.5036], ["O", 0.6398, 0.7393, 0.5924], ["O", 0.0417, 0.1535, 0.981], ["O", 0.961, 0.163, 0.7054], ["O", 0.2879, 0.1707, 0.2445], ["P", 0.7891, 0.443, 0.8349], ["O", 0.695, 0.0176, 0.5564], ["O", 0.8757, 0.5043, 0.1295], ["O", 0.5381, 0.3251, 0.6388], ["O", 0.0505, 0.4833, 0.2507], ["Hf", 0.3115, 0.9528, 0.985], ["O", 0.4097, 0.7027, 0.5218], ["O", 0.0237, 0.3665, 0.4472], ["Hf", 0.5357, 0.7743, 0.4443], ["O", 0.3994, 0.4117, 0.0288], ["O", 0.733, 0.4219, 0.9443], ["P", 0.4878, 0.6058, 0.839], ["O", 0.805, 0.6325, 0.5229], ["O", 0.7589, 0.2233, 0.6762], ["O", 0.3481, 0.037, 0.6323], ["O", 0.6691, 0.863, 0.4034], ["O", 0.2759, 0.235, 0.0334], ["O", 0.3372, 0.3571, 0.6646], ["P", 0.2562, 0.2885, 0.7389], ["O", 0.8889, 0.2715, 0.0692], ["O", 0.0184, 0.0348, 0.5156], ["O", 0.9953, 0.9493, 0.9987], ["O", 0.5956, 0.6391, 0.8114], ["O", 0.7267, 0.4579, 0.7221], ["P", 0.9227, 0.6256, 0.7847], ["P", 0.75, 0.9257, 0.4857], ["P", 0.0856, 0.0231, 0.9899], ["P", 0.2221, 0.6974, 0.0471], ["O", 0.3922, 0.6578, 0.7347], ["O", 0.8743, 0.3306, 0.8268], ["Hf", 0.2239, 0.409, 0.0278], ["O", 0.3268, 0.69, 0.1471], ["O", 0.8717, 0.2035, 0.4376], ["Hf", 0.6196, 0.1737, 0.5867], ["O", 0.0674, 0.2277, 0.1872], ["Hf", 0.9129, 0.4863, 0.5145], ["O", 0.0639, 0.3569, 0.0158], ["O", 0.9971, 0.0256, 0.2989], ["O", 0.49, 0.4654, 0.2248], ["Hf", 0.0964, 0.7624, 0.2868], ["O", 0.2479, 0.6062, 0.5879], ["O", 0.5309, 0.6619, 0.1528], ["P", 0.1756, 0.571, 0.4673], ["O", 0.0585, 0.5838, 0.4957], ["O", 0.3947, 0.0694, 0.0911], ["O", 0.7631, 0.2955, 0.2676], ["O", 0.4369, 0.8454, 0.0742], ["O", 0.438, 0.5067, 0.5858], ["O", 0.1352, 0.1919, 0.4026], ["O", 0.2967, 0.0294, 0.4204], ["P", 0.771, 0.2814, 0.3999], ["O", 0.17, 0.2469, 0.6517], ["O", 0.4458, 0.2614, 0.1769], ["O", 0.338, 0.1882, 0.7875], ["P", 0.4349, 0.7565, 0.163], ["P", 0.345, 0.1826, 0.1339], ["Hf", 0.7647, 0.3849, 0.1172], ["O", 0.1787, 0.0194, 0.0979], ["O", 0.5978, 0.3435, 0.0844], ["O", 0.2244, 0.4554, 0.4363], ["O", 0.4329, 0.6217, 0.9458], ["O", 0.1683, 0.0076, 0.8939], ["O", 0.2254, 0.3612, 0.8387], ["P", 0.4843, 0.3709, 0.12]]}, "run_times": ["r²SCAN and HSE06 on the channel's crystal in our DFT code (4 atoms): 11 s on 16 vCPUs (Intel Xeon).", "melt, quench and vibrations of the glass with PET-MAD, 6 runs (107 atoms): 994 to 3,502 s each on 4 vCPUs (AMD EPYC, Intel Xeon).", "r²SCAN relaxation of the glass in our DFT code, 6 runs (107 atoms): 301 to 985 s each on 16 vCPUs (AMD EPYC, Intel Xeon).", "levels of the glass in our DFT code, once with HSE06 and twice with dielectric-dependent PBE0, 6 runs (107 atoms): 343 to 1,251 s each on 16 vCPUs (AMD EPYC, Intel Xeon).", "melt and quench of the insulator on the channel with PET-MAD, 10 runs (291 atoms): 804 to 2,392 s each on 16 vCPUs (AMD EPYC, Intel Xeon).", "r²SCAN relaxation of the stack in our DFT code, 10 runs (381 atoms): 483 to 1,028 s each on 16 vCPUs (AMD EPYC, Intel Xeon)."]}